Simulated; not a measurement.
{"formula": "Y2Si3", "space_group": "Cmcm", "property": "optical response and colour of a metal", "method": {"name": "r²SCAN", "program": "dft", "known_error": "In our tests on 21 metals, its reflectance near 633 nm missed the measured one by 4 percentage points in the median, but by 19 to 28 in copper, TiN and AuAl₂, and in an earlier test by 38 in VN."}, "notes": ["The spectrum is that of independent particles, without local fields or spin–orbit coupling. The free electrons' damping isn't calculated, but taken as 0.1 eV. The transitions between bands are smeared by 0.1 eV, and their lifetimes, which would smooth peaks and dips, are left out.", "A reflectance is a flat surface's at normal incidence, and the colour is that of its mirror reflection in daylight. They and ε are means over polarisations. The film is free-standing and has that mean ε, and the sunlight is AM1.5G. The sphere is far smaller than the wavelength, and a value for a range is a mean over photon energy. The dip is the lowest clear local minimum from 390 to 750 nm, and its place is only rough.", "The lowest plasmon is taken as the first energy at which ε₁ rises through zero with an ε₂ under 2, or under 5 if that zero is sharp. The strongest peak of energy loss can lie far higher. Over 8 eV ε₁ often grazes zero, so the plasmon can be many eV wide, and another zero could have counted. Its energy hasn't been tested against measurement."], "structure": {"cell": {"a": 4.154, "b": 24.51, "c": 3.934}, "sites": [["Y", "4c", 0, 0.0692, 0.25], ["Y", "4c", 0, 0.7975, 0.25], ["Si", "4c", 0, 0.3813, 0.25], ["Si", "4c", 0, 0.4755, 0.25], ["Si", "4c", 0, 0.677, 0.25]], "relaxed_in": "r²SCAN", "starting_structure": "a guess, made by putting other elements into another crystal's structure, and relaxing or resizing it with learned potentials"}, "values": {"unscreened_plasma_energy_of_free_electrons_eV": 3.43, "least_unscreened_plasma_energy_over_polarisations_eV": 2.7, "polarisation_of_plasmon_and_onset": "along c", "lowest_plasmon_eV": 15.8, "interband_onset_eV": null, "reflectance_percent": {"450 nm": 47, "550 nm": 57, "633 nm": 59, "650 nm": 60}, "permittivity_at_633_nm": {"ε1": -4.4, "ε2": 20}, "dip_in_reflectance": {"wavelength_nm": 390, "reflectance_percent": 43}, "interband_ε2": {"0.5 eV": 73, "0.75 eV": 54, "1 eV": 41, "1.25 eV": 34, "1.5 eV": 24, "2 eV": 20, "3 eV": 12, "5 eV": 10}, "plasmonic_quality_−ε1/ε2_at_633_nm": 0.22, "colour_CIELAB": {"L*": 80, "a*": -1, "b*": 9, "C*": 9}, "sunlight_absorbed_by_an_opaque_piece_percent": 41, "daylight_through_a_10_nm_film_percent": 25, "width_of_hyperbolic_range_eV": 0.0, "absorption_of_a_small_sphere_in_water_um2_per_um3": {"400 to 700 nm": 17, "700 to 1350 nm": 4.7}, "mean_interband_ε2_from_800_to_2500_nm": 43}, "ground_state": {"method": "r²SCAN", "program": "dft", "energy_above_hull_meV_per_atom": 44, "magnetic_order": "none"}, "notes_on_the_results": {"notes": ["The free electrons' plasma energy is 3.43 eV (2.8 along a, 2.7 along b and 4.5 along c). The plasmon is given for light polarised along c, where the crystal conducts best. That polarisation's ε₁ first rises through zero at 3.41 eV, but with an ε₂ of 11 that is too damped to count as a plasmon. The lowest zero that is sharp, or has little loss, is the plasmon at 15.80 eV.", "For light polarised along c, the ε₂ of the transitions between bands is already over 1 at 0.3 eV, the lowest energy that is looked at, so no onset is given. A clear window, in which it stays under 1 just above the plasmon, is looked for only where the plasmon lies under 5 eV.", "At 633 nm, by axis, ε is 4.8 + 20i along a, −7.2 + 20i along b and −11 + 22i along c. Depending on the polarisation, it reflects 50% along a, 62% along b and 66% along c, a contrast of 16 points.", "The absorption of a small sphere of it in water has no strong, clear peak between 0.5 and 5 eV, but rises to 54 μm² per μm³ by 5 eV. The sphere's plasmon needs ε₁ near −3.5 and a small ε₂.", "From 0.3 eV, the lowest energy that is looked at, to 2.29 eV, ε₁ is negative for one polarisation and positive for another, and that is the widest of several such stretches. But to count as hyperbolic it has to be larger in size than ε₂ in both, and no such range is 0.05 eV wide. Within that stretch it comes nearest at 1.32 eV, where ε is 7.4 + 22i along a, −12 + 43i along b and −16 + 32i along c."]}, "run_times": {"this_property": ["r²SCAN single point with independent-particle optics (10 atoms, 288 k-points, 78 empty bands): 21 min on 4 vCPUs (AMD EPYC)."]}}